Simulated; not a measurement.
{"formula": "Cu2Si", "space_group": "Immm", "property": "surface energy and work function", "of": {"face": "(1 1 0)", "termination": "Cu2Si, with Cu2Si at 2.16 Å beneath it as cut"}, "method": {"name": "r²SCAN on a slab", "program": "dft", "known_error": "In our r²SCAN tests, work functions were 0.2 eV too low on average and up to 0.7 (37 faces of 16 crystals), and five elements' mean surface energies within 21% of measurement; compounds' are untested."}, "notes": ["The surface stress is rough: in our test on one face of a metal, it went from 0.8 to 1.9 N/m with the mesh and the thickness.", "The cut breaks 24.2 Cu–Cu (2.55 to 2.73 Å) and 24.2 Cu–Si (2.55 Å) bonds per nm², for the two new faces together.", "The slab is bare and stoichiometric. A learned potential (PET-OMat) chose its cut and starting positions, from which r²SCAN relaxed it. A reconstruction may have been missed, and no other thickness was tried."], "values": {"surface_energy_J_per_m2": 0.66, "work_function_eV": 4.65, "tensile_surface_stress_averaged_over_directions_N_per_m": 2.5, "outer_atoms_move_out_from_slab_middle_A": {"Cu": -0.07, "Si": -0.05}}, "structure": {"cell": {"a": 2.734, "b": 3.537, "c": 7.402}, "sites": [["Cu", "4i", 0, 0, 0.3329], ["Si", "2a", 0, 0, 0]], "relaxed_in": "r²SCAN", "starting_structure": "a calculated one from the Alexandria database", "slab": {"atoms": 21, "thickness_A": 15.1, "surface_cell": {"a": 4.32, "b": 4.32, "gamma": 117.7}}}, "ground_state": {"method": "r²SCAN", "program": "dft", "energy_above_hull_meV_per_atom": 101, "magnetic_order": "none"}, "run_times": {"this_property": ["The learned potential PET-OMat, first guess at the structure, which DFT may not use (3 atoms): 9 s on 4 vCPUs (AMD EPYC).", "The learned potential PET-OMat, screening and relaxations of candidate slabs, 3 runs (at most 112 atoms): from 19 s (1 face) to 1.8 min (13 faces) on 16 vCPUs, summing to 2.8 min.", "r²SCAN relaxation in a fixed cell, 4 runs (cell with vacuum): from 16 s (15 atoms, 196 k-points, 4 steps) to 28 s (24 atoms, 84 k-points, 5 steps) on 16 vCPUs (AMD EPYC), summing to 92 s.", "r²SCAN single point, 5 runs: from 20 s (21 atoms, 169 k-points, cell with vacuum) to 38 s (6 atoms, 2,880 k-points) on 16 vCPUs, summing to 2.3 min.", "r²SCAN single point, 2 runs (3 atoms): 22 s (5,070 k-points) and 33 s (8,400 k-points) on 4 vCPUs (AMD EPYC).", "Together these used 1.8 vCPU-hours.", "These runs were for 4 cuts of its faces together."]}}